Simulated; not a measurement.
{"formula": "CaAlSiN3", "space_group": "Cc", "property": "relaxed structure and ground state", "method": {"name": "r²SCAN", "program": "ABINIT 10.8.3", "in_general": "The crystal is relaxed with density functional theory in ABINIT, a plane-wave PAW code, using r²SCAN, a meta-GGA functional, with spin. DFT starts from a learned potential's guess (PET-MAD or PET-OMat) where that lies near the starting structure, and from the starting structure too where the guess goes far. A few collinear magnetic orders are tried wherever a moment survives, and the relaxation keeps the starting symmetry unless such an order lowers it. All this is at 0 K, for perfectly ordered crystals, without zero-point energy, spin–orbit coupling, a Hubbard U or long-range dispersion forces. ABINIT's PAW files are the JTH set, which was made with PBE.", "caveats": ["With this program's PAW files, the formation energies of some oxides, nitrides and fluorides lay 0.04 to 0.07 eV per atom from another program's in tests.", "Al and Si are usually mixed on one site. Here they are ordered, in Cc."]}, "structure": {"cell": {"a": 9.844, "b": 5.647, "c": 5.037, "beta": 90.14}, "sites": [["Ca", "4a", 0, 0.1874, 0], ["Al", "4a", 0.1766, 0.3409, 0.4674], ["Si", "4a", 0.3279, 0.1566, 0.9723], ["N", "4a", -0.0052, 0.2543, 0.5068], ["N", "4a", 0.2168, 0.3601, 0.1042], ["N", "4a", 0.2921, 0.1154, 0.6306]], "relaxed_in": "r²SCAN", "starting_structure": "a guess, made by putting its elements into the structure of NaSi2N3 from the Materials Project", "before_relaxation": {"space_group": "Cc", "cell": {"a": 9.791, "b": 5.683, "c": 5.047, "beta": 90}, "sites": [["Ca", "4a", 0, 0.1641, 0], ["Al", "4a", 0.1707, 0.3461, 0.4715], ["Si", "4a", 0.3293, 0.1539, 0.9715], ["N", "4a", 0, 0.2733, 0.5141], ["N", "4a", 0.2191, 0.3747, 0.124], ["N", "4a", 0.2809, 0.1253, 0.624]]}}, "values": {"volume_Å3_per_atom": 11.67, "density_g_per_cm3": 3.25, "formation_energy_eV_per_atom": -1.523, "band_gap_eV": 3.82, "least_direct_gap_eV": 3.84, "magnetic_order": "none"}, "notes_on_the_results": {"notes": ["Relaxed CaAlSiN₃: space group Cc, 12 atoms in the primitive cell, 11.67 Å³ per atom, 3.25 g/cm³", "Neighbours: Ca has 6 N (5 at 2.40 to 2.58 and 1 at 3.15 Å), 1 Al at 3.05 Å and 4 Si at 3.05 to 3.27 Å [4 more N at 3.39 to 3.45 Å]. Al has 4 N (2 at 1.87, 1 at 1.88 and 1 at 1.89 Å) [AlN₄ tetrahedron, angles 105 to 114°]. Si has 4 N (1 at 1.72, 1 at 1.73 and 2 at 1.77 Å) [SiN₄ tetrahedron, angles 106 to 113°]. N1 has 1 Si at 1.73 Å, 1 Al at 1.87 Å (Si–N–Al 146°) and 4 Ca (3 at 2.50 to 2.58 and 1 at 3.15 Å). N2 has 1 Si at 1.72 Å, 2 Al at 1.87 and 1.88 Å and 1 Ca at 2.40 Å. N3 has 2 Si at 1.77 Å, 1 Al at 1.89 Å and 1 Ca at 2.42 Å. The shortest Si–Si distance is 3.08 Å, Al–Si 3.09 Å, Al–Al 3.09 Å and Ca–Ca 3.29 Å.", "Formation energy: −1.523 eV per atom, from fcc Ca (space group Fm-3m), fcc Al (space group Fm-3m), Si (space group Fd-3m) and N₂ molecules.", "Magnetism: no moments survive from a start with parallel spins.", "Band gap (r²SCAN): 3.82 eV, indirect, from a point near k = (0, 0, 0.17) to Γ. At their nearest, the two edges' k-points lie 0.21 Å⁻¹ apart. The least direct gap is 3.84 eV, at Γ. Here k is in the reciprocal axes of the conventional cell."]}, "run_times": {"this_calculation": ["The learned potential PET-MAD, first guess at the structure, which DFT may not use (12 atoms): 11 s on 4 vCPUs (AMD EPYC).", "ABINIT, r²SCAN single point, 2 runs (12 atoms): 96 s (36 k-points, spin-polarised, light settings) and 2.3 min (144 k-points) on 16 vCPUs (AMD EPYC).", "The learned potential PET-OMat, finite-difference Hessian to precondition DFT's relaxation (12 atoms): 15 s on 4 vCPUs (AMD EPYC).", "ABINIT, r²SCAN relaxation (12 atoms, 36 k-points, 2 steps): 2.1 min on 16 vCPUs (AMD EPYC).", "ABINIT, r²SCAN single point with band energies (12 atoms, 72 k-points, bands at 136 k-points): 3.9 min on 16 vCPUs (AMD EPYC).", "Together these used 2.7 vCPU-hours."]}}